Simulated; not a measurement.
{"formula": "SrCl2", "space_group": "Fm-3m", "property": "the elastic constants, and the bulk, shear and Young's moduli, in a hybrid", "method": {"name": "small strains in a hybrid, starting from the crystal as relaxed in r²SCANh", "program": "dft", "run_in": "r²SCANh", "as_run": ["The DFT code strained the relaxed crystal in r²SCANh. Its stresses are corrected for a coarse k-mesh by runs of r²SCAN."], "in_general": "The crystal is strained slightly along each independent direction, in the hybrid that relaxed it and its own magnetic order. Each cell's atoms are relaxed on a coarse k-mesh, and r²SCAN's change of stress on a fine one corrects for that, except in a magnetic or correlated insulator, or where a strain nearly closes r²SCAN's gap. The moduli are Hill's means at 0 K. The DFT code relaxes the crystal and each strained cell's atoms, and gives the stresses. Our own scripts combine them and fit the constants."}, "notes": ["The DFT code strained the relaxed crystal in r²SCANh. Its stresses are corrected for a coarse k-mesh by runs of r²SCAN."], "structure": {"cell": {"a": 6.995}, "sites": [["Sr", "4a", 0, 0, 0], ["Cl", "8c", 0.25, 0.25, 0.25]], "relaxed_in": "r²SCANh", "starting_structure": "a measured one from the Crystallography Open Database"}, "values": {"bulk_modulus_in_GPa": 37, "shear_modulus_in_GPa": 15, "Young's_modulus_in_GPa": 40}, "notes_on_the_results": {"notes": ["Elastic constants in GPa (atoms relaxed under strains of about 1%): C₁₁ = 74.0, C₁₂ = 19.2, C₄₄ = 10.0.", "A polycrystal, by Hill's mean: bulk modulus 37.5 GPa, shear modulus 15.1 GPa, Young's modulus 40.0 GPa, Poisson's ratio 0.32.", "Held at the hybrid's lattice and not its own, and with its atoms relaxed, r²SCAN gives a bulk modulus of 37.6 GPa and a shear modulus of 15.1 GPa."]}, "run_times": {"this_calculation": ["r²SCAN relaxation in a fixed cell for the elastic constants, 3 runs (3 atoms, 6×6×6 k-mesh): from 2 s (1 step) to 5 s (3 steps) on 4 vCPUs, summing to 12 s.", "r²SCANh relaxation in a fixed cell for the elastic constants, 2 runs (3 atoms, 4×4×4 k-mesh, 1 step): 6 to 10 s each on 16 vCPUs.", "r²SCAN single point for the elastic constants, 4 runs (3 atoms): from 1 s (4×4×4 k-mesh) to 2 s (6×6×6 k-mesh) on 4 vCPUs (AMD EPYC), summing to 6 s.", "Together these used 5.5 vCPU-minutes."]}}